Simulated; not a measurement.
{"formula": "InN", "space_group": "P6_3mc", "property": "the elastic constants, and the bulk, shear and Young's moduli", "method": {"name": "small strains, starting from the crystal as relaxed in revPBE+D3", "program": "our DFT code", "run_in": "revPBE+D3", "as_run": ["Our DFT code strained the relaxed crystal, in revPBE+D3."], "in_general": "The cell is strained slightly along each independent direction, its atoms are relaxed, and the elastic constants are read from the stresses, in the ground state's own method and magnetic order. The moduli are Hill's means for a dense polycrystal at 0 K. They say how a perfect crystal gives at first, and nothing of when it yields or breaks. Our DFT code, VASP or ABINIT gives the forces and stresses, and our own scripts fit the constants to them. Outside our DFT code they also relax the atoms, and they correct VASP's stress for its cutoff."}, "notes": ["Our DFT code strained the relaxed crystal, in revPBE+D3."], "values": {"bulk_modulus_in_GPa": 127, "shear_modulus_in_GPa": 51, "Young's_modulus_in_GPa": 135}, "structure": {"cell": {"a": 3.553, "c": 5.744}, "sites": [["In", "2b", "1/3", "2/3", 0], ["N", "2b", "1/3", "2/3", 0.3786]], "relaxed_in": "revPBE+D3", "starting_structure": "a measured one from the Crystallography Open Database"}, "notes_on_the_results": {"notes": ["Elastic constants in GPa (atoms relaxed under strains of about 2%, x along a and y in the plane of a and b): C₁₁ = 202, C₁₂ = 100, C₁₃ = 82.9, C₃₃ = 209, C₄₄ = 44.9.", "A polycrystal, by Hill's mean: bulk modulus 127 GPa, shear modulus 50.8 GPa, Young's modulus 135 GPa, Poisson's ratio 0.32."]}, "run_times": {"this_calculation": ["Our DFT code, revPBE+D3 relaxation in a fixed cell for the elastic constants, 4 runs (4 atoms, 5,733 k-points): from 8 s (4 steps) to 38 s (3 steps) on 16 vCPUs (Intel Xeon), summing to 97 s."]}}